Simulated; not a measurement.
{"formula": "Sr5CaAl2O8F2", "space_group": "Fmm2", "property": "point defect", "of": {"defect": "Li on Sr's site", "site": ["Sr", "8d", 0.1678, 0, 0.3359]}, "method": {"name": "r²SCAN supercell at one k-point, searched from several starting structures in PBEsol, corrected for its size, and set against HSE06's band edges", "program": "VASP 6.6.1, with our DFT code for the band edges and the permittivity, and pydefect 0.10.1 for the correction", "known_error": "Twenty-four acceptors' levels were 0.26 eV from measured ones on average, and mostly too deep, and localised holes were up to 0.8 eV too deep; formation energies were 0.5 eV off for Schottky and Frenkel pairs, nearly all in halides, and a like calculation of neutral oxygen vacancies was 0.8 eV off."}, "notes": ["This Li has no valence electron left to give once the defect's charge is −1, so at +3 the further holes are on the host's atoms. Only the nearest neighbours are listed, so longer bonds may be left out. HSE06 often makes so wide a gap too narrow, by a few tenths of an eV or, in the widest, by over 2 eV, so levels may lie further from one edge or both than is given, and one just inside the true gap may be missed. The edges' error also passes into the formation energies of charged states, and of those with a shallow or localised carrier.", "The remaining notes are on the crystal's structure and ground state.", "The gap in r²SCAN is typically 20 to 30% too narrow, by our tests."], "caution": "Some of these results are doubtful; see the notes after them.", "structure": {"cell": {"a": 9.514, "b": 11.077, "c": 9.41}, "sites": [["Sr", "4a", 0, 0, 0], ["Sr", "8b", 0.25, 0.25, 0.0903], ["Sr", "8d", 0.1678, 0, 0.3359], ["Ca", "4a", 0, 0, 0.6623], ["Al", "8c", 0, 0.2497, 0.3366], ["O", "8c", 0, 0.1471, 0.4831], ["O", "8c", 0, 0.1466, 0.1934], ["O", "16e", 0.1418, 0.1473, 0.8327], ["F", "8d", 0.2441, 0, 0.5872]], "relaxed_in": "r²SCAN", "starting_structure": "a calculated one from the Materials Project"}, "values": {"host_band_gap_eV": 5.99, "stable_charges": [3, 0, -1], "further_charges_may_be_stable": true, "transition_levels": [{"charges": "+3/0", "above_valence_band_eV": null, "below_conduction_band_eV": null}, {"charges": "0/-1", "above_valence_band_eV": 1.16, "below_conduction_band_eV": 4.84, "kind": "hole localised at the defect"}], "formation_energy_with_fermi_level_at_valence_band_top_eV": {"+3": 1.28, "+1": 1.4, "0": 1.41, "-1": 2.57}, "formation_energy_with_fermi_level_in_mid_gap_eV": -0.43, "growth_for_these_energies": {"favours_the_defect": "most", "chemical_potentials_from_elements_at_0_K_eV": {"Li": -2.67, "Sr": -4.96}, "in_equilibrium_with": ["the phases into which the crystal would decompose, in its place", "O₂ gas at 1000 K and 1 bar", "solid SrF₂ from the Materials Project", "solid Sr₂Al₃O₆F (structure by analogy)", "solid Sr₃AlO₄F from the Materials Project", "solid LiAlO₂ from the Materials Project"]}, "unpaired_electrons": {"+3": 0, "0": 1, "-1": 0}, "capture_of_a_carrier": {"charge_before": 0, "captures": "electron", "zero_phonon_line_eV": 4.84, "relaxation_energy_eV": 1.45, "mean_phonon_energy_meV": 52, "huang_rhys_factor": 27.9, "classical_barrier_to_nonradiative_capture_eV": 1.98, "emission_peak_if_radiative_eV": 3.39, "emission_width_at_300_K_eV": 0.74}}, "ground_state": {"method": "r²SCAN", "program": "our DFT code", "energy_above_hull_meV_per_atom": 9, "magnetic_order": "none"}, "notes_on_the_results": {"notes": ["Charges from +3 to −1 were calculated, in a supercell of 72 atoms whose images lie 9.5 Å apart. There, at one mean-value k-point, away from Γ, VASP relaxed 18 defect structures with PBEsol, and then, with r²SCAN, the best at each charge that the defect held. A relaxation stops, often at its first step in the second functional, once it is predicted to gain under 4 meV more in the first or 8 meV in the second, and that gain is counted. One that runs out of steps may have up to 50 meV left. The size correction (after Kumagai and Oba) uses a static permittivity of 16.1 to 17.1 by axis. Of three sites it is on the one that is lowest at a charge of −1, by 0.13 and 0.54 eV in PBEsol. Its other charges were started only there, and on another site its levels may differ.", "Aligned by the mean electrostatic potential, HSE06's valence-band top lies 0.77 eV below r²SCAN's, and its conduction-band bottom 0.08 eV above r²SCAN's, whose gap is 5.14 eV with the supercell's settings. Unless it is said below, a deep level stays put while those edges move, so its depth changes by that edge's shift.", "The level (+3/0) isn't settled, since if the localised hole comes out too deep, it comes out too near the valence band. The crossing (+3/−1) doesn't depend on that, and lies 0.32 eV above the valence-band top. At the level (0/−1) the hole is localised on a pair of O that were 2.97 Å apart. Its energy is taken from the orbital that it empties, in the distorted cell with that orbital filled, since r²SCAN would spread it out, and moves with the valence-band top from r²SCAN to HSE06.", "At a charge of −1, it has 2 O at 1.95 Å and 2 F at 2.21 to 2.30 Å, where Sr had 6 O at 2.44 to 2.67 Å and 2 F at 2.48 Å (of which 4 O are now 3.20 to 3.29 Å away), and lies 0.7 Å off the site. At a charge of +3, it has 1 F at 1.91 Å and 2 O at 2.05 Å, where Sr had 6 O at 2.44 to 2.67 Å and 2 F at 2.48 Å (of which 4 O are now 2.89 to 3.01 Å away and 1 F is now 3.24 Å away), and lies 0.8 Å off the site, and 4 O atoms have moved 0.7 to 0.8 Å off their sites, and two O have formed a bond of 1.52 Å. At a charge of 0 the defect has the localised hole. It is shared by two O, which close from 2.97 to 2.46 Å and hold 47% and 40% of its orbital.", "At a charge of +1 it or the atoms near it can rearrange, but the best such structure that was found misses being stable by 0.03 eV where it comes nearest: it has 3 O at 1.93 to 2.34 Å and 2 F at 2.43 to 2.66 Å, where Sr had 6 O at 2.44 to 2.67 Å and 2 F at 2.48 Å (of which 3 O are now 3.20 to 3.33 Å away), and lies 0.7 Å off the site, and 2 O atoms have moved 0.8 Å off their sites, and two O have formed a bond of 1.52 Å.", "These energies put the crystal 9 meV per atom above its competing phases of other formulas, which is within the functional's error, so it is taken as level with them, which narrows the chemical potentials' range or fixes them.", "At a charge of 0 the defect can capture an electron from the conduction-band bottom, which frees 4.84 eV. The atoms then move, by 3.2 amu^½ Å in mass-weighted distance, and give 1.45 eV to phonons, so the emission peaks at 3.39 eV. Of that relaxation, 0.45 eV is the correction for the cell's size, mostly for the ions' polarisation beyond it. The motion and its forces are only those within the cell. By the forces that set off that motion, the phonons' mean energy is 52 meV, and so the Huang–Rhys factor is 28. That makes the band 0.65 eV wide at half its height in the cold, and 0.74 eV at 300 K. The two states' parabolas cross 2.0 eV up, which is the classical barrier to capture without light. Any error in HSE06's gap passes into these energies. Stiff modes rule the phonons' mean energy, so the Huang–Rhys factor is a lower bound. In our tests in GaN, this method's emission peaks were 0.15 to 0.9 eV too low.", "By this method a hole also traps itself in the perfect crystal, by 0.77 eV, so no more than the rest of its depth binds it to the defect.", "These numbers aren't settled, and are only for information. Counted from the valence-band top, the runs put the level (+3/0) at 0.04 eV.", "F₂ and O₂ are taken as no richer than at 1000 K and 1 bar, and all else is at 0 K. With the Fermi level less than 3.43 eV below the conduction-band bottom its energy is below zero, so it would form until it had pushed the Fermi level back."]}, "run_times": {"this_property": ["Our DFT code, r²SCAN single point (18 atoms, 36 k-points): 14 s on 4 vCPUs (Intel Xeon).", "Our DFT code, HSE06 single point with band energies (18 atoms, 3×3×3 k-mesh, bands at 2 k-points): 69 s on 16 vCPUs (Intel Xeon).", "Our DFT code, r²SCAN single point with band energies (18 atoms, 75 k-points, bands at 4 k-points): 16 s on 4 vCPUs (Intel Xeon).", "Our DFT code, r²SCAN DFPT Γ-point phonons, permittivity and Born charges with their ground state (18 atoms, 36 k-points, further k-points of its own for the field's response): 35 s on 16 vCPUs (AMD EPYC).", "pydefect, finite-size charge corrections, 30 runs: 2 to 3 s each on 4 vCPUs, summing to 75 s.", "Its runs, timed or not, include those on the perfect crystal, and any on an element, but not those behind its hull of competing phases."]}}